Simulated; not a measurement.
{"formula": "PbTiO3", "space_group": "P4mm", "property": "a dopant's or impurity's charge states, levels and formation energy", "of": {"defect": "As on Ti's site"}, "series": ["Guests on Ti's site in PbTiO3 (P4mm)", "As on Ti's site in different crystals"], "results": {"r²SCAN": {"method": {"name": "r²SCAN supercell at one k-point, searched from several starting structures in PBEsol, corrected for its size, and set against HSE06's band edges, with the energies of the states that are stable or nearly so from a larger supercell of 115 atoms", "program": "VASP 6.6.1 for the supercells and the alignment of the band edges, and our DFT code for the host's permittivities, gap in HSE06 and competing phases, with our own scripts for the search, the relaxations and the size correction", "known_error": "As it's run here, 16 levels of single donors were 0.12 eV from measured ones on average, or 39% of their mean depth. It gave no value for 4 more, which may be the harder ones. The tests of the method as it's run here weren't blind: the calculation, and our rules for which values count, were refined after results on those cases had been seen, though nothing was fitted to them. With earlier builds and no larger supercell, a blind test missed our pass mark on 20 donors, whose depths were 0.15 eV from measured ones on average (75% of the mean depth). Formation energies were checked only for 8 interstitial 3d metals in Si, and were 0.43 eV (16%) from measured ones on average, and mostly too low.", "formation_energies": "They are VASP's, all raised by 0.12 eV, which is our DFT code's difference from it on single points at a charge of +1, each with its own elements. That is because VASP's PAW files here are lighter."}, "values": {"host_band_gap_in_HSE06_eV": 3.06, "stable_charges": [1, -1], "transition_levels": [{"charges": "+1/-1", "above_valence_band_eV": 1.88, "below_conduction_band_eV": 1.17}], "formation_energy_with_fermi_level_at_valence_band_top_eV": {"+1": -0.43, "0": 1.76, "-1": 3.34}, "formation_energy_with_fermi_level_in_mid_gap_eV": 1.1, "growth_for_these_energies": {"favours_the_defect": "most", "chemical_potentials_from_elements_at_0_K_eV": {"As": -0.43, "Ti": -6.09}, "in_equilibrium_with": ["solid Pb₂As₂O₅ from the Materials Project", "solid Pb₃(AsO₄)₂ from the Materials Project", "solid PbTi₃O₇ from the Materials Project"]}, "capture_of_a_carrier": {"charge_before": -1, "captures": "hole", "zero_phonon_line_eV": 1.58, "relaxation_energy_eV": 1.02, "mean_phonon_energy_meV": 71, "huang_rhys_factor": 14.2, "classical_barrier_to_nonradiative_capture_eV": 0.08, "emission_peak_if_radiative_eV": null, "emission_width_at_300_K_eV": null}}, "bader_charges": {"method": "Bader's partition of r²SCAN's density in our DFT code, on VASP's structures and spins, in units of e. They are usually much smaller than formal charges.", "by_the_cell's_charge": {"+1": {"guest": 2.81, "atom_that_it_replaces": 2.28, "nearest_neighbours": [{"element": "O", "count": 5, "mean_charge": -1.26, "in_the_perfect_crystal": -1.25}]}, "−1": {"guest": 1.81, "atom_that_it_replaces": 2.28, "nearest_neighbours": [{"element": "O", "count": 4, "mean_charge": -1.25, "in_the_perfect_crystal": -1.25}]}}}, "second_code": {"method": "Our DFT code repeated the stable states in r²SCAN as single points on VASP's structures and spins, with its own PAW files and its own energies of the elements. It then searched each for a lower electronic state, with the spin free and the atoms held. The structures, the band edges, any change in a larger supercell and any hydrogen-like estimate are taken from the first calculation, so those aren't checked.", "levels_above_valence_band": {"(+1/−1)": {"VASP_eV": 1.88, "dft_eV": 1.88, "difference_as_percent_of_the_gap": -0.2}}, "formation_energy_from_the_elements_in_mid_gap": {"VASP_eV": 6.64, "dft_eV": 6.77, "difference_as_percent": 1.9}, "search_by_charge": {"+1": "It found no state more than 0.05 eV lower.", "−1": "It found no state more than 0.05 eV lower."}}}, "HSE06": {"method": {"name": "HSE06 supercell at one k-point, with the atoms relaxed from where r²SCAN left them after a search in PBEsol, and corrected for its size, with r²SCAN's changes of energy in a larger supercell of 115 atoms", "program": "Our DFT code, after the semilocal runs in VASP 6.6.1, with our own scripts for the search, the relaxations and the size correction", "known_error": "As it's run here, 19 levels of single donors were 0.10 eV from measured ones on average, or 32% of their mean depth. It gave no value for 1 more, which may be the harder ones. The tests of the method as it's run here weren't blind: the calculation, and our rules for which values count, were refined after results on those cases had been seen, though nothing was fitted to them. With an earlier build of VASP, no larger supercell and the atoms held, a blind test missed our pass mark on 20 donors, whose depths were 0.13 eV from measured ones on average (59% of the mean depth)."}, "values": {"host_band_gap_eV": 3.12, "stable_charges": [1, -1], "transition_levels": [{"charges": "+1/-1", "above_valence_band_eV": 1.87, "below_conduction_band_eV": 1.24}]}}, "DD-RSH-CAM": {"method": {"name": "DD-RSH-CAM supercell at one k-point, with the atoms relaxed from where r²SCAN left them after a search in PBEsol, and corrected for its size, with r²SCAN's changes of energy in a larger supercell of 115 atoms", "program": "Our DFT code, after the semilocal runs in VASP 6.6.1, with our own scripts for the search, the relaxations and the size correction", "known_error": "As it's run here, 20 levels of single donors were 0.15 eV from measured ones on average, or 50% of their mean depth, and mostly too deep. The tests of the method as it's run here weren't blind: the calculation, and our rules for which values count, were refined after results on those cases had been seen, though nothing was fitted to them. With an earlier build of VASP, no larger supercell and the atoms held, a blind test missed our pass mark on 17 donors, whose depths were 0.19 eV from measured ones on average (79% of the mean depth)."}, "values": {"host_band_gap_eV": 3.86, "stable_charges": [1, -1], "transition_levels": [{"charges": "+1/-1", "above_valence_band_eV": 2.09, "below_conduction_band_eV": 1.77}]}}}, "agreement": "The functionals r²SCAN, HSE06 and DD-RSH-CAM agree that this defect can turn positive (a donor level) or negative (an acceptor level), and that it is stable at a charge of +1 and −1. A level counts here however deep it is, and needn't dope the crystal. The one level that can be compared is (+1/−1): r²SCAN, HSE06 and DD-RSH-CAM put it 61%, 60% and 54% of the way up their gaps, and differ by 7% of the gap. These results aren't independent: the hybrids start from r²SCAN's structures and spins, or from each other's, and try no other charge, and r²SCAN takes HSE06's band edges.", "formation_energy_from_the_elements_in_mid_gap": {"about": "The guest comes from its element at 0 K, and any atom that it replaces returns to its own, so no compound limits their chemical potentials. The Fermi level is in the middle of HSE06's gap, and each method has its own lowest charge there. The elements have r²SCAN's structures and magnetic orders in each method, but for weak moments and moves worth under 0.05 eV, and any change that r²SCAN found in a larger supercell is added in each. Unless it's noted otherwise, the r²SCAN and rev-vdW-DF2 values are VASP's, shifted by our DFT code's difference from it on single points in r²SCAN. The HSE06 value comes from the same code and supercells as its levels, with no dispersion forces. The rev-vdW-DF2 value comes from single points in VASP on r²SCAN's structures and spins, at each charge within 0.5 eV of the lowest in r²SCAN. HSE06's and rev-vdW-DF2's formation energies haven't been checked against measurements. HSE06's value rests on elemental Ti, and a hybrid is poorly suited to a metal with partly filled d bands.", "r²SCAN": {"program": "VASP, shifted towards our DFT code", "charge": 1, "energy_eV": 6.77}, "HSE06": {"program": "our DFT code", "charge": 1, "energy_eV": 6.67, "by_charge_with_fermi_level_at_valence_band_top_eV": {"+1": 5.12, "−1": 8.86}}, "rev-vdW-DF2": {"program": "VASP, shifted towards our DFT code", "charge": 1, "energy_eV": 6.58}, "agreement": {"on_the_sign": "they agree", "spread_eV": 0.19, "spread_as_percent_of_the_mean_size": 3}}, "explaining_quantities": {"about": "These are for the first supercell, and the charges that came out stable, except those whose energy is only an estimate. Each functional relaxes from the last one's structure, and stops once it's predicted to gain under 8 meV more (16 in r²SCAN, after its first step), so distances may be a few hundredths of an Å off its own minimum, or still the last one's. One k-point can split bonds that should be equal, by as much as 6% for a soft centre in a narrow gap, and so a splitting of that size doesn't show a real distortion. A guest's move off its site may be false too. Orbitals are Kohn–Sham ones at the supercell's one k-point, which misses the band edges, and count from that functional's own valence-band top with no correction for the cell's charge, so they aren't transition levels. The nearest atoms needn't all be bonded.", "host_band_edges_on_r²SCAN's_structure_with_the_mean_potentials_aligned": {"r²SCAN": {"valence_band_top_eV": 0.0, "conduction_band_bottom_eV": 2.14}, "HSE06": {"valence_band_top_eV": -0.37, "conduction_band_bottom_eV": 2.69}}, "host_static_permittivity_in_r²SCAN_principal_values": [16.8, 52.2, 52.2], "r²SCAN": {"moments_and_shares": "within VASP's atomic spheres", "nearest_atoms_of_the_replaced_atom_Å": {"O": [1.76, 1.97, 1.97, 1.97, 1.97]}, "by_charge": {"+1": {"nearest_atoms_Å": {"O": [1.7, 1.84, 1.84, 1.84, 1.84]}, "guest_off_its_site_Å": 0.01, "largest_move_of_a_host_atom_Å": 0.14, "the_cell's_moment_μB": 0, "highest_filled_orbital": {"eV": -0.52, "percent_on_the_guest": 0}, "lowest_empty_orbital": {"eV": 2.15, "percent_on_the_guest": 0}}, "-1": {"nearest_atoms_Å": {"O": [1.76, 2.06, 2.07, 2.14, 2.16]}, "guest_off_its_site_Å": 0.04, "largest_move_of_a_host_atom_Å": 0.17, "the_cell's_moment_μB": 0, "highest_filled_orbital": {"eV": 0.55, "percent_on_the_guest": 26}, "lowest_empty_orbital": {"eV": 2.3, "percent_on_the_guest": 0}}}}, "HSE06": {"moments_and_shares": "Hirshfeld's and Voronoi's, in our DFT code", "nearest_atoms_of_the_replaced_atom_Å": {"O": [1.72, 1.98, 1.98, 1.98, 1.98]}, "by_charge": {"+1": {"nearest_atoms_Å": {"O": [1.7, 1.83, 1.83, 1.83, 1.83]}, "guest_off_its_site_Å": 0.01, "largest_move_of_a_host_atom_Å": 0.15, "the_cell's_moment_μB": 0, "highest_filled_orbital": {"eV": -0.53, "percent_on_the_guest": 0}, "lowest_empty_orbital": {"eV": 3.17, "percent_on_the_guest": 0}}, "-1": {"nearest_atoms_Å": {"O": [1.74, 1.87, 1.89, 2.42, 2.43]}, "guest_off_its_site_Å": 0.24, "largest_move_of_a_host_atom_Å": 0.29, "the_cell's_moment_μB": 0, "highest_filled_orbital": {"eV": 0.32, "percent_on_the_guest": 31}, "lowest_empty_orbital": {"eV": 3.31, "percent_on_the_guest": 0}}}}, "DD-RSH-CAM": {"moments_and_shares": "Hirshfeld's and Voronoi's, in our DFT code", "nearest_atoms_of_the_replaced_atom_Å": {"O": [1.71, 1.98, 1.98, 1.98, 1.98]}, "by_charge": {"+1": {"nearest_atoms_Å": {"O": [1.68, 1.82, 1.82, 1.82, 1.82]}, "guest_off_its_site_Å": 0.01, "largest_move_of_a_host_atom_Å": 0.16, "the_cell's_moment_μB": 0, "highest_filled_orbital": {"eV": -0.52, "percent_on_the_guest": 0}, "lowest_empty_orbital": {"eV": 3.91, "percent_on_the_guest": 0}}, "-1": {"nearest_atoms_Å": {"O": [1.73, 1.84, 1.86, 2.5, 2.51]}, "guest_off_its_site_Å": 0.29, "largest_move_of_a_host_atom_Å": 0.33, "the_cell's_moment_μB": 0, "highest_filled_orbital": {"eV": 0.16, "percent_on_the_guest": 34}, "lowest_empty_orbital": {"eV": 4.04, "percent_on_the_guest": 0}}}}}, "structure": {"host": {"relaxed_in": "r²SCAN", "relaxed_by": "our DFT code", "cell": {"a": 3.842, "c": 4.483}, "sites": [["Pb", "1a", 0, 0, 0], ["Ti", "1b", 0.5, 0.5, 0.4515], ["O", "1b", 0.5, 0.5, 0.8398], ["O", "2c", 0.5, 0, 0.3487]], "starting_structure": "a measured one from the Crystallography Open Database"}, "defect_in_r²SCAN": {"supercell_vectors_Å": [[7.685, -3.842, 4.483], [3.842, 7.685, -4.483], [-3.842, 7.685, 4.483]], "the_16_nearest_atoms_from_the_guest_by_charge_Å": {"+1": [["O", -0.01, 0.0, 1.7], ["O", 0.0, -1.78, -0.44], ["O", 1.78, 0.0, -0.43], ["O", 0.0, 1.79, -0.43], ["O", -1.78, 0.0, -0.45], ["O", 0.01, 0.0, -2.76], ["Pb", -1.91, -1.92, -2.07], ["Pb", 1.92, -1.93, -2.06], ["Pb", 1.92, 1.92, -2.07], ["Pb", -1.92, 1.92, -2.07], ["Pb", 1.91, 1.91, 2.46], ["Pb", -1.91, -1.92, 2.46], ["Pb", -1.92, 1.91, 2.46], ["Pb", 1.91, -1.92, 2.47], ["Ti", 0.01, -3.84, 0.02], ["Ti", 0.0, 3.84, 0.01]], "-1": [["O", 0.0, 0.0, 1.76], ["O", 0.01, -2.01, -0.41], ["O", -2.03, 0.01, -0.43], ["O", 2.1, 0.02, -0.43], ["O", 0.02, 2.12, -0.43], ["O", 0.03, 0.03, -2.81], ["Pb", 1.93, -1.87, -1.99], ["Pb", -1.9, -1.88, -2.01], ["Pb", 1.91, 1.93, -1.96], ["Pb", -1.88, 1.95, -1.98], ["Pb", -1.89, -1.89, 2.44], ["Pb", 1.94, -1.88, 2.43], ["Pb", -1.9, 1.95, 2.42], ["Pb", 1.92, 1.94, 2.41], ["Ti", 0.02, -3.86, 0.04], ["Ti", -3.87, 0.04, 0.03]]}}}, "notes": {"on all the methods": ["Charges from +1 to −1 were calculated, in a supercell of 60 atoms whose images lie 9.7 Å apart. There, at one mean-value k-point, away from Γ, VASP relaxed 25 defect structures with PBEsol, and then, with r²SCAN, the best at each charge that the defect held. A relaxation stops, often at its first step in the second functional, once it is predicted to gain under 4 meV more in the first or 8 meV in the second (16 after its first step), and that gain is counted. One that runs out of steps may have up to 50 meV left. The size correction (after Kumagai and Oba) uses a static permittivity of 17 to 52 by axis. Of the structures in PBEsol, 12 began from random distortions, at charges of +1, 0 and −1. Where PBEsol left other forms near the best there, the lowest few were relaxed in r²SCAN too. Last, two in PBEsol began from the best structure of a nearby charge. That stage found no clearly lower state that is counted.", "Only the nearest neighbours are listed, so longer bonds may be left out.", "Every value leaves out spin–orbit coupling, which in r²SCAN narrows the host's gap by 0.02 eV (1%).", "The host was relaxed with its symmetry kept. On a coarser k-mesh that both codes took, VASP's gap with the supercell's PAW files differs from our DFT code's in HSE06 by −0.065 eV (−2.1%), and in DD-RSH-CAM by −0.062 eV (−1.7%). The conduction-band bottom is set by our DFT code's gap, so depths below it from VASP's cells would change by as much against VASP's own.", "DD-RSH-CAM's share of exact exchange comes from the electronic permittivity in r²SCAN, and wasn't made self-consistent. Fitted to the screening in the random-phase approximation on r²SCAN's bands, its inverse range is 1.40 Å⁻¹.", "The search can still miss a lower structure. In 91 settled defects of a random sample, twelve further random starting structures at each charge that they held lowered the least energy at some Fermi level by over 0.1 eV in 11, in r²SCAN's first supercell. The median of those falls was 0.4 eV (17% of the gap), and the largest 1.9 eV. Counting unstable charges too, 27 of 424 states fell by over 0.1 eV. This record's values include no such further random structures.", "To scale any error here, 0.1 eV is 3.3% of this crystal's gap in HSE06. The tests and other runs of ours that the methods' notes cite mostly used earlier builds of the programs."], "on r²SCAN": ["Aligned by the mean electrostatic potential, HSE06's valence-band top lies 0.37 eV below r²SCAN's, and its conduction-band bottom 0.55 eV above r²SCAN's, whose gap is 2.14 eV with the supercell's settings. Unless it is said below, a deep level stays put while those edges move, so its depth changes by that edge's shift.", "With r²SCAN, VASP also relaxed the states that are stable or nearly so in a larger supercell, of 115 atoms whose images lie 12.2 Å apart, and corrected them likewise. That changed their energies by −0.01 eV at +1, −0.01 eV at 0 and +0.01 eV at −1. The results include those changes, while the structures and the relaxation that follows a capture are the first cell's. Any other charge takes the change of the nearest one that was repeated. Counting from the valence-band top, the first cell alone gave (+1/−1) at 1.87 eV.", "The level (+1/−1) takes more than one electron at once (negative U), and there the charge 0 lies 0.30 eV higher.", "At a charge of +1, it has 5 O at 1.70 to 1.84 Å, where Ti had 5 O at 1.74 to 1.98 Å. At a charge of −1, it has 5 O at 1.76 to 2.16 Å, where Ti had 5 O at 1.74 to 1.98 Å.", "At a charge of −1 the defect can capture a hole from the valence-band top, which frees 1.58 eV. The atoms then move, by 2.3 amu^½ Å in mass-weighted distance, and give 1.02 eV to phonons, so the emission peaks at 0.56 eV. Of that relaxation, 0.26 eV is the correction for the cell's size, mostly for the ions' polarisation beyond it. The motion and its forces are only those within the cell. By the forces that set off that motion, the phonons' mean energy is 71 meV, and so the Huang–Rhys factor is 14. That makes the band 0.63 eV wide at half its height in the cold, and 0.68 eV at 300 K. The two states' parabolas cross 0.08 eV up, which is the classical barrier to capture without light. Any error in HSE06's gap passes into these energies. This capture is at the level (0/−1), 1.58 eV above the valence-band top and 1.48 eV below the conduction-band bottom. That isn't among the levels above, since the state at a charge of 0 misses being stable by 0.30 eV where it comes nearest. In that state, with one unpaired electron, it has 5 O at 1.73 to 1.98 Å, where Ti had 5 O at 1.74 to 1.98 Å. Stiff modes rule the phonons' mean energy, so the Huang–Rhys factor is a lower bound. By these energies so much of what the capture frees goes to phonons that it would hardly give light, so its peak and width are only for information. In our tests of an earlier version of this method in GaN, emission peaks were 0.15 to 0.9 eV too low, or 4 to 26% of its gap.", "O₂ is taken as no richer than at 1000 K and 1 bar, and all else is at 0 K. With the Fermi level less than 0.43 eV above the valence-band top its energy is below zero, so it would form until it had pushed the Fermi level back.", "In such a compound of Pb and Ti, HSE06's gap may be too wide as well as too narrow, and the levels' depths err with it. The edges' error also passes into the formation energies of charged states, and of those with a shallow or localised carrier.", "The chemical potentials rest on energies at 0 K in r²SCAN, by our DFT code, of the elements, the host and any competing phases, each relaxed within its symmetry and searched for lower magnetic states in small cells. Those phases were picked from lists of known and predicted crystals by earlier calculations and learned potentials' estimates, so one may have been missed. Unmeasured cells that seem to be only the host with a little of the guest weren't counted."], "on HSE06": ["Our DFT code then relaxed the perfect cell and three of the defect's structures in HSE06, on the same lattice. The perfect cell's atoms moved by up to 0.04 Å, which gained 0.22 eV, and the defect's structures were given the same moves beforehand. The valence-band top and the gap of 3.12 eV are HSE06's by our DFT code for the crystal's own cell, whose atoms were relaxed likewise, but on a k-mesh and with its symmetry kept. That widened the gap by 0.06 eV.", "At each structure's end our DFT code searched for a lower electronic state, with the net spin free. The atoms were held in that search, so it can miss a state that is lower only once they have moved. For the states that count it found none more than 0.03 eV lower.", "With r²SCAN, VASP also relaxed the states that are stable or nearly so in a larger supercell, of 115 atoms whose images lie 12.2 Å apart, and corrected them likewise. That changed their energies by −0.01 eV at +1, −0.01 eV at 0 and +0.01 eV at −1. HSE06 wasn't run in that cell, and its energies at those charges are given the same changes. Any other charge takes the change of the nearest one that was repeated.", "As the Fermi level rises through the gap, the defect's charge goes from +1 to −1. (+1/−1) lies 1.87 eV above the valence-band top and 1.24 eV below the conduction-band bottom. It takes more than one electron at once (negative U), and there the charge 0 lies 0.51 eV higher.", "Counting from the valence-band top, the study from r²SCAN's energies, in HSE06's gap of 3.06 eV on r²SCAN's structure, has (+1/−1) at 1.88 eV.", "At a charge of +1, it has 5 O at 1.70 to 1.83 Å, where Ti had 5 O at 1.70 to 1.98 Å. At a charge of −1, it has 3 O at 1.74 to 1.89 Å, where Ti had 5 O at 1.70 to 1.98 Å (of which 2 O are now 2.42 Å away).", "The defect's own relaxation in HSE06 gained 0.03 eV at +1, 0.01 eV at 0 and 0.17 eV at −1.", "In such a compound of Pb and Ti, HSE06's gap may be too wide as well as too narrow, and the levels' depths err with it."], "on DD-RSH-CAM": ["Our DFT code then relaxed the perfect cell and three of the defect's structures in DD-RSH-CAM, on the same lattice. The perfect cell's atoms moved by up to 0.05 Å, which gained 0.43 eV, and the defect's structures were given the same moves beforehand. The valence-band top and the gap of 3.86 eV are DD-RSH-CAM's by our DFT code for the crystal's own cell, whose atoms were relaxed likewise, but on a k-mesh and with its symmetry kept. That widened the gap by 0.10 eV. DD-RSH-CAM's share of exact exchange falls from 100% at short range to 17% at long range, which is the inverse of the crystal's electronic permittivity, and is half way between at 0.3 Å. Where a band edge is made of d levels whose shell isn't full, DD-RSH-CAM's gap can be far too wide: by 1 to 3 eV in the monoxides from MnO to NiO (Liu et al., 2020, J. Phys.: Condens. Matter 32, 015502). In our tests it is 0.7 eV too wide in TiO₂, whose shell is empty, and in LiCoO₂, whose cobalt has no moment, it is 6.5 eV where HSE06 gives 4.2.", "At each structure's end our DFT code searched for a lower electronic state, with the net spin free. The atoms were held in that search, so it can miss a state that is lower only once they have moved. For the states that count it found none more than 0.03 eV lower.", "With r²SCAN, VASP also relaxed the states that are stable or nearly so in a larger supercell, of 115 atoms whose images lie 12.2 Å apart, and corrected them likewise. That changed their energies by −0.01 eV at +1, −0.01 eV at 0 and +0.01 eV at −1. DD-RSH-CAM wasn't run in that cell, and its energies at those charges are given the same changes. Any other charge takes the change of the nearest one that was repeated.", "As the Fermi level rises through the gap, the defect's charge goes from +1 to −1. (+1/−1) lies 2.09 eV above the valence-band top and 1.77 eV below the conduction-band bottom. It takes more than one electron at once (negative U), and there the charge 0 lies 0.64 eV higher.", "Counting from the valence-band top, the study from r²SCAN's energies, in HSE06's gap of 3.1 eV, has (+1/−1) at 1.88 eV. That puts (+1/−1) 1.17 eV below HSE06's conduction-band bottom.", "At a charge of +1, it has 5 O at 1.68 to 1.82 Å, where Ti had 5 O at 1.69 to 1.98 Å. At a charge of −1, it has 3 O at 1.73 to 1.86 Å, where Ti had 5 O at 1.69 to 1.98 Å (of which 2 O are now 2.50 Å away), and lies 0.3 Å off the site.", "The defect's own relaxation in DD-RSH-CAM gained 0.04 eV at +1, 0.01 eV at 0 and 0.32 eV at −1."]}, "run_times": ["HSE06 single point, with a search for lower states, in our DFT code (60 atoms): 396 s on 8 vCPUs (AMD EPYC).", "HSE06 relaxation, with a search for lower states, in our DFT code, 4 runs (60 atoms): 192 to 1,267 s each on 8 vCPUs (AMD EPYC, Intel Xeon).", "HSE06 band edges of the host in our DFT code (5 atoms): 8 s on 16 vCPUs (AMD EPYC).", "HSE06 relaxation of the host's own cell in our DFT code (5 atoms): 46 s on 8 vCPUs (Intel Xeon).", "HSE06 band edges of the host in our DFT code (5 atoms): 23 s on 8 vCPUs (Intel Xeon).", "DD-RSH-CAM single point, with a search for lower states, in our DFT code (60 atoms): 433 s on 8 vCPUs (AMD EPYC).", "DD-RSH-CAM relaxation, with a search for lower states, in our DFT code, 4 runs (60 atoms): 430 to 2,749 s each on 8 vCPUs (AMD EPYC, Intel Xeon).", "DD-RSH-CAM band edges of the host in our DFT code (5 atoms): 13 s on 16 vCPUs (AMD EPYC).", "DD-RSH-CAM relaxation of the host's own cell in our DFT code (5 atoms): 74 s on 8 vCPUs (Intel Xeon).", "DD-RSH-CAM band edges of the host in our DFT code (5 atoms): 29 s on 8 vCPUs (AMD EPYC).", "HSE06 single point of a reference in our DFT code, 2 runs (2 atoms): 37 to 57 s each on 8 vCPUs (AMD EPYC).", "r²SCAN single point, with a search for lower states, in our DFT code, 3 runs (60 atoms): 31 to 121 s each on 8 vCPUs (AMD EPYC, Intel Xeon).", "r²SCAN single point of a reference in our DFT code, 2 runs (2 atoms): 6 s each on 8 vCPUs (AMD EPYC)."]}